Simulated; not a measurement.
{"formula": "IrPtGa2", "space_group": "P4/mmm", "property": "electric field gradients and quadrupole couplings", "method": {"name": "r²SCAN", "program": "dft", "known_error": "These runs use's own PAW data, which differ from the ground state's."}, "notes": ["The gradients are for atoms at rest. Vzz is the tensor's principal value of largest size. A coupling is the size of eQVzz/h, for the isotope's tabulated quadrupole moment Q (Stone, IAEA, INDC(NDS)-0833, 2021).", "Spin–orbit coupling is left out, which can move the gradients at and beside Ir and Pt. In our tests it moved some heavy elements' by next to nothing, and Bi's in Bi₂Se₃ by over half.", "We haven't compared a gradient at Pt with measurement, so the known error doesn't cover it."], "caution": "Some of these results are doubtful; see the notes after them.", "values": {"sites": {"Ir": {"Vzz_1e21_V_per_m2": 16.5, "asymmetry": 0.0, "Vzz_axis": "along c", "isotope": "191Ir", "quadrupole_coupling_size_MHz": 326, "highest_NQR_line_MHz": 163}, "Pt": {"Vzz_1e21_V_per_m2": 10.5, "asymmetry": 0.0}, "Ga": {"Vzz_1e21_V_per_m2": -2.25, "asymmetry": 0.0, "isotope": "69Ga", "quadrupole_coupling_size_MHz": 9.3, "highest_NQR_line_MHz": 4.65}}}, "structure": {"cell": {"a": 2.878, "c": 6.941}, "sites": [["Ir", "1a", 0, 0, 0], ["Pt", "1b", 0, 0, 0.5], ["Ga", "2h", 0.5, 0.5, 0.2388]], "relaxed_in": "r²SCAN", "starting_structure": "a calculated one from the Alexandria database"}, "ground_state": {"method": "r²SCAN", "program": "dft", "energy_above_hull_meV_per_atom": 89, "magnetic_order": "none"}, "notes_on_the_results": {"notes": ["By Löwdin's projections in the DFT code, Ir's d orbitals hold 8.14 electrons, and dxy + dx²−y² − (dxz + dyz)/2 − dz² is −0.11, with z along the axis of Vzz. These counts move charge from anions to cations, so they compare only between sites with like neighbours, and to about 0.03 electron. A positive imbalance makes Vzz more positive, but uneven p orbitals, which aren't counted, often outweigh it.", "The gradient at Pt is what is left of large parts that cancel.", "The gradient at Ir is less sure than the known error says.", "At Pt and Ga, a coarser mesh of k-points may change the gradient by up to a quarter, or by 0.04 × 10²¹ V/m² where it is small."]}, "run_times": {"this_property": ["r²SCAN single point with electric field gradients (4 atoms, 17,248 k-points): 92 s on 4 vCPUs (Intel Xeon).", "r²SCAN single point with electric field gradients on a coarser k-mesh as a check (4 atoms, 7,056 k-points): 46 s on 4 vCPUs (Intel Xeon).", "r²SCAN single point (4 atoms, 3,584 k-points): 21 s on 4 vCPUs (AMD EPYC).", "Together these used 11 vCPU-minutes."]}}